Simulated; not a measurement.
{"formula": "Ce6Pd6P17", "space_group": "I-43m", "property": "a calculation that gave no result", "of": {"calculation": "small strains"}, "method": {"name": "small strains, for the crystal as relaxed in r²SCAN", "program": "The DFT code for the ground state"}, "notes": ["The remaining notes are on the crystal's structure and ground state.", "r²SCAN leaves the 4f electron of trivalent Ce at the Fermi level, which can make an insulator a metal. A partly filled 4f shell has several states in r²SCAN, and a calculation can end in one that is up to 0.1 eV per atom above the lowest.", "r²SCAN can give a metal moments that are too large, or that the real one lacks, and can choose the wrong order."], "caution": "The crystal's structure or ground state is in some doubt; see the notes after the results.", "structure": {"cell": {"a": 10.404}, "sites": [["Ce", "12e", 0.2846, 0, 0], ["Pd", "12d", 0.25, 0.5, 0], ["P", "2a", 0, 0, 0], ["P", "8c", 0.2178, 0.2178, 0.2178], ["P", "24g", 0.2104, 0.2104, 0.4293]], "relaxed_in": "r²SCAN", "starting_structure": "a measured one from the Crystallography Open Database"}, "ground_state": {"method": "r²SCAN", "program": "dft", "energy_above_hull_meV_per_atom": 36, "magnetic_order": "ferromagnetic", "kind_of_order_is_decided_in_this_method": false}, "notes_on_the_results": {"notes": ["A strained cell's calculation didn't finish.", "The remaining notes are on the crystal's structure and ground state.", "The magnetic order is undecided, since the lowest states are too close to rank with confidence."]}, "run_times": {"this_calculation": ["r²SCAN relaxation in a fixed cell for the elastic constants, 7 runs (58 atoms, 75 k-points, spin-polarised): from 79 min (6 steps) to 9.3 h (7 steps) on 16 vCPUs (AMD EPYC), summing to 28 h.", "r²SCAN relaxation in a fixed cell for the elastic constants, with its SCF unconverged, 8 runs (58 atoms, 75 k-points, spin-polarised): from 60 min to 5.0 h on 16 vCPUs (AMD EPYC), summing to 20 h.", "r²SCAN relaxation in a fixed cell for the elastic constants, unfinished (58 atoms, 75 k-points, spin-polarised): 9.9 h on 16 vCPUs (AMD EPYC).", "Together these used 937 vCPU-hours."]}}